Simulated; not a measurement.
{"formula": "Na2SrThO4", "space_group": "P2/m", "property": "band gap", "method": {"name": "HSE06, without phonons or spin–orbit coupling, but for the values that name the coupling", "program": "dft", "known_error": "In our tests on crystals other than halides to which it gave 4 to 6 eV, HSE06 missed 14 measured band gaps by 0.4 eV on average, nearly always too narrow, and 28 edges of absorption by as much, either way."}, "notes": ["The change that spin–orbit coupling makes to the gap is from HSE06 made self-consistent with it.", "Coordinates of k are in the reciprocal axes of the conventional cell."], "values": {"band_gap_eV": 4.84, "gap_type": "indirect", "valence_top_at": "zone-boundary point k = (0.5, 0, 0)", "conduction_bottom_at": "Γ", "least_direct_gap_eV": 5.03, "least_direct_gap_at": "Γ", "band_gap_with_spin_orbit_eV": 4.66, "least_direct_gap_with_spin_orbit_eV": 4.91}, "structure": {"cell": {"a": 5.907, "b": 3.647, "c": 6.274, "beta": 110.28}, "sites": [["Na", "1a", 0, 0, 0], ["Na", "1f", 0, 0.5, 0.5], ["Sr", "1e", 0.5, 0.5, 0], ["Th", "1g", 0.5, 0, 0.5], ["O", "2m", 0.2819, 0, 0.7347], ["O", "2n", 0.2793, 0.5, 0.2796]], "relaxed_in": "r²SCAN", "starting_structure": "a calculated one from the Alexandria database"}, "ground_state": {"method": "r²SCAN", "program": "dft", "energy_above_hull_meV_per_atom": 48, "band_gap_eV": 4.01, "band_gap_with_spin_orbit_eV": 3.88, "magnetic_order": "none"}, "run_times": {"this_property": ["HSE06 single point with band energies, 2 runs (8 atoms): 12 s (50 k-points, bands at 6 k-points) and 14 s (45 k-points, bands at 2 k-points) on 16 vCPUs (Intel Xeon).", "HSE06+SOC single point with band energies (8 atoms, 45 k-points, bands at 2 k-points): 23 s on 16 vCPUs (AMD EPYC).", "Together these used 13 vCPU-minutes."]}}